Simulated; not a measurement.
{"formula": "Na2S2O3", "space_group": "P2_1/c", "property": "electronic permittivity and Born charges", "method": {"name": "HSE06 perturbation theory, with the ions held, on the structure from r²SCAN", "program": "dft", "known_error": "In our tests of HSE06 on 19 crystals without moments, the electronic permittivity was typically 2% from the measured one, and at worst 35% too low."}, "notes": ["The indices and the reflectance, at normal incidence, hold well below the gap and above the vibrations, and the polarisability is by Clausius and Mossotti's relation. A single permittivity is a mean over directions, and the single index and the reflectance follow from the mean electronic permittivity. The principal indices are listed lowest first, and the birefringence is their spread.", "Tensors have x along a and y in the plane of a and b, and a Born tensor is that of the atom at its site's listed position, with a row for each direction of the field. An element's sites are numbered in the structure's order.", "The structure's stability wasn't tested in HSE06.", "The remaining notes are on the crystal's structure and ground state.", "The gap in r²SCAN is typically 20 to 30% too narrow, by our tests."], "structure": {"cell": {"a": 8.48, "b": 8.077, "c": 6.4, "beta": 96.81}, "sites": [["Na", "4e", 0.0464, 0.1967, 0.1236], ["Na", "4e", 0.4177, 0.6261, 0.7046], ["S", "4e", 0.2331, 0.5479, 0.2044], ["S", "4e", 0.2883, 0.1047, 0.4753], ["O", "4e", 0.1182, 0.0372, 0.824], ["O", "4e", 0.1634, 0.7041, 0.1163], ["O", "4e", 0.3834, 0.5857, 0.3394]], "relaxed_in": "r²SCAN", "starting_structure": "a measured one from the Crystallography Open Database"}, "values": {"electronic_permittivity": 2.54, "refractive_index": 1.59, "principal_refractive_indices": [1.555, 1.605, 1.624], "birefringence": 0.069, "reflectance_below_the_gap": 0.053, "electronic_polarisability_Å3_per_formula_unit": 8.83, "electronic_permittivity_tensor": [[2.47, 0, -0.09], [0, 2.58, 0], [-0.09, 0, 2.59]], "born_charges_e": [{"site": "Na1", "mean": 1.16, "tensor": [[1.24, 0.1, -0.03], [0.06, 1.11, -0.18], [0.05, -0.09, 1.13]]}, {"site": "Na2", "mean": 1.13, "tensor": [[1.13, -0.04, 0.04], [-0.08, 1.13, -0.06], [-0.03, -0.22, 1.14]]}, {"site": "S1", "mean": 3.1, "tensor": [[2.94, -0.27, -0.25], [-0.14, 3.25, 0.53], [-0.32, 0.34, 3.1]]}, {"site": "S2", "mean": -1.01, "tensor": [[-0.89, -0.12, 0.2], [-0.14, -0.98, 0.25], [0.2, 0.2, -1.16]]}, {"site": "O1", "mean": -1.48, "tensor": [[-1.65, 0.27, 0.65], [0.23, -1.28, -0.16], [0.67, -0.32, -1.52]]}, {"site": "O2", "mean": -1.44, "tensor": [[-1.21, 0.53, -0.11], [0.46, -2.03, 0.23], [-0.06, 0.16, -1.07]]}, {"site": "O3", "mean": -1.46, "tensor": [[-1.56, -0.2, -0.49], [-0.3, -1.2, -0.51], [-0.51, -0.35, -1.63]]}]}, "ground_state": {"method": "r²SCAN", "program": "dft", "energy_above_hull_meV_per_atom": 44, "magnetic_order": "none"}, "run_times": {"this_property": ["HSE06 single point (28 atoms, 8 k-points): 25 s on 16 vCPUs (Intel Xeon).", "HSE06 DFPT permittivity and Born charges with their ground state (28 atoms, 8 k-points, further k-points of its own for the field's response): 2.9 min on 16 vCPUs (Intel Xeon).", "Together these used 53 vCPU-minutes."]}}